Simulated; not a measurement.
{"formula": "C12H8BrFO", "space_group": "Cc", "property": "band gap under pressure", "method": {"name": "r²SCAN+rVV10, from cells of slightly less and more volume with the shape and atoms relaxed, at 0 K", "program": "dft", "known_error": "In our tests of r²SCAN on nine mostly stiff crystals without moments, the gap's dE/d ln V was on average 1.0 eV from the measured one and its dE/dP 7 meV per GPa, though a soft crystal's error per GPa can be many times that."}, "notes": ["Its molecules, chains or layers are only weakly bound to one another, so the modulus, and any slope per GPa, is rough.", "The remaining notes are on the crystal's structure and ground state.", "In a crystal of molecules, the gap in r²SCAN+rVV10 was typically 35 to 45% narrower than by G₀W₀ in our tests."], "caution": "Some of these results are doubtful; see the notes after them.", "structure": {"cell": {"a": 5.87, "b": 22.965, "c": 7.314, "beta": 93.66}, "sites": [["C", "4a", 0, 0.0074, 0], ["C", "4a", 0.0138, 0.2987, 0.6712], ["C", "4a", 0.0404, 0.3025, -0.0029], ["C", "4a", 0.1344, 0.1183, 0.8944], ["C", "4a", 0.2056, 0.0159, 0.92], ["C", "4a", 0.2142, 0.331, 0.6698], ["C", "4a", 0.242, 0.3337, 0.9988], ["C", "4a", 0.2739, 0.0707, 0.865], ["C", "4a", 0.3309, 0.348, 0.8327], ["C", "4a", 0.3621, 0.445, 0.5304], ["C", "4a", 0.4319, 0.3898, 0.4793], ["C", "4a", 0.4247, 0.2158, 0.3366], ["H", "4a", 0.1825, 0.1615, 0.8521], ["H", "4a", 0.2022, 0.4508, 0.5944], ["H", "4a", 0.2686, 0.2406, 0.3412], ["H", "4a", 0.3281, 0.3465, 0.128], ["H", "4a", 0.4333, 0.0766, 0.8006], ["H", "4a", 0.4298, 0.2152, 0.0426], ["H", "4a", 0.4474, 0.4643, 0.0396], ["H", "4a", 0.4899, 0.3719, 0.8307], ["O", "4a", 0.2958, 0.3416, 0.5006], ["Br", "4a", 0.3976, 0.0493, 0.3879], ["F", "4a", 0.4525, 0.2104, 0.6593]], "relaxed_in": "r²SCAN+rVV10", "starting_structure": "a measured one from the Crystallography Open Database"}, "values": {"gap_slope_with_pressure_meV_per_GPa": -106, "gap_slope_with_log_volume_eV": 1.22, "least_direct_gap_slope_with_log_volume_eV": 0.94, "hydrostatic_bulk_modulus_GPa": 11.5}, "ground_state": {"method": "r²SCAN+rVV10", "program": "dft", "energy_above_hull_meV_per_atom": 252, "band_gap_eV": 3.46, "magnetic_order": "none"}, "notes_on_the_results": {"notes": ["With 2% less and more volume (steps of 0.02 in ln V), and the shape and atoms relaxed, the pressure changes by +0.25 and −0.21 GPa, which is a bulk modulus of 11.5 GPa. Each 1% of volume changes a by 0.44%, b by 0.22% and c by 0.31%, and the angles too.", "The r²SCAN+rVV10 gap changes by −25 meV when squeezed and by +24 meV when stretched, so dE/d ln V is 1.22 eV and dE/dP is −105.6 meV per GPa.", "The least direct gap changes by −19 meV when squeezed and by +19 meV when stretched, so its dE/d ln V is 0.94 eV and its dE/dP is −81.9 meV per GPa.", "A slope of under 1 eV in the volume is within the method's error, so even its sign is unsure."]}, "run_times": {"this_property": ["r²SCAN+rVV10 relaxation in a fixed cell, 9 runs (46 atoms, 80 k-points): from 20 s (1 step) to 2.1 min (7 steps) on 16 vCPUs, summing to 8.8 min.", "r²SCAN+rVV10 single point with band energies, 3 runs (46 atoms, bands at 28 k-points): from 10 s (20 k-points) to 22 s (24 k-points) on 16 vCPUs, summing to 46 s.", "Together these used 2.5 vCPU-hours."]}}